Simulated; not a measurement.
{"formula": "C5H5ClNO4Re", "space_group": "P2_1/c", "property": "orbital make-up of the electronic states", "method": {"name": "r²SCAN+rVV10, with Löwdin's projections of the states", "program": "our DFT code", "known_error": "In our tests on 61 crystals, our DFT code and VASP agreed within 0.05 eV on a centre and 1 point on a share nine times in ten, but another choice of orbitals often changes a share by 10 to 60% of itself, and typically moves a centre by 0.1 eV, or by 0.3 for an early metal's d and 0.7 for a metal's p."}, "notes": ["Our DFT code projects the states on free atoms' orbitals, made orthogonal by Löwdin's method, and our own script averages over energy, so counts and shares are approximate.", "A shell's centre is the mean energy of the middle 80% of its filled states, over all its element's atoms, and its marks are the means around their 10% and 90% points. Its count includes its share of the bonds, so a formally empty shell has one too.", "Energies are from the valence-band top, and states are counted down to −12 eV. A shell may have gaps between its marks, so its centre is a mean and needn't be a level. Weight in a distant band can pull a mark far out, and the centre too.", "The shares of the highest filled and the lowest empty state are means over any states that are degenerate with them. Those within 0.3 eV can differ, since a flatter band nearby can outweigh that state.", "The rest of the states lies in shells that aren't named, such as most elements' outer s, or in no orbital, as between the atoms. Most metals' empty p shells aren't projected on, so their neighbours' counts and shares take in part of that weight.", "These states are calculated without spin–orbit coupling, which would split Re 5d.", "The remaining notes are on the crystal's structure and ground state.", "In a crystal of molecules, the gap in r²SCAN+rVV10 was typically 35 to 45% narrower than by G₀W₀ in our tests."], "caution": "Some of these results are doubtful; see the notes after them.", "values": {"filled_shells": {"N 2p": {"electrons_per_atom": 3.5, "centre_eV": -6.33, "lower_mark_eV": -10.7, "upper_mark_eV": -1.7}, "H 1s": {"electrons_per_atom": 0.6, "centre_eV": -5.66, "lower_mark_eV": -10.0, "upper_mark_eV": -3.1}, "Re 5d": {"electrons_per_atom": 3.9, "centre_eV": -4.11, "lower_mark_eV": -4.6, "upper_mark_eV": -3.8}, "C 2p": {"electrons_per_atom": 2.7, "centre_eV": -4.56, "lower_mark_eV": -9.4, "upper_mark_eV": -0.9}, "O 2p": {"electrons_per_atom": 4.7, "centre_eV": -1.96, "lower_mark_eV": -4.2, "upper_mark_eV": -0.6}, "Cl 3p": {"electrons_per_atom": 5.0, "centre_eV": -2.61, "lower_mark_eV": -6.1, "upper_mark_eV": -0.6}}, "shares_within_0.3_eV_of_the_valence_band_top_percent": {"C 2p": 55, "O 2p": 22, "Cl 3p": 21, "N 2p": 1, "the rest": 1}, "shares_within_0.3_eV_of_the_conduction_band_bottom_percent": {"C 2p": 70, "N 2p": 21, "Cl 3p": 2, "O 2p": 2, "Re 5d": 1, "the rest": 4}, "shares_of_the_highest_filled_state_percent": {"C 2p": 54, "O 2p": 26, "Cl 3p": 18, "the rest": 1}, "shares_of_the_lowest_empty_state_percent": {"C 2p": 71, "N 2p": 21, "O 2p": 1, "Cl 3p": 1, "Re 5d": 1, "the rest": 4}}, "structure": {"cell": {"a": 5.085, "b": 12.669, "c": 12.603, "beta": 95.73}, "sites": [["N", "4e", 0.2088, 0.0479, 0.2317], ["H", "4e", 0.0614, 0.1375, 0.9326], ["H", "4e", 0.2735, 0.0338, 0.6268], ["H", "4e", 0.3066, 0.5032, 0.5854], ["H", "4e", 0.351, 0.1524, 0.7844], ["H", "4e", 0.3595, 0.1043, 0.2342], ["Re", "4e", 0.2986, 0.7379, 0.3967], ["C", "4e", 0.0301, 0.0876, 0.8628], ["C", "4e", 0.0548, 0.0425, 0.3116], ["C", "4e", 0.1507, 0.0294, 0.6919], ["C", "4e", 0.1711, 0.5147, 0.6453], ["C", "4e", 0.1922, 0.0949, 0.78], ["O", "4e", 0.0406, 0.2286, 0.1033], ["O", "4e", 0.3876, 0.6311, 0.9062], ["O", "4e", 0.3888, 0.6849, 0.2777], ["O", "4e", 0.4458, 0.6673, 0.5036], ["Cl", "4e", 0.1256, 0.1269, 0.4148]], "relaxed_in": "r²SCAN+rVV10", "starting_structure": "a measured one from the Crystallography Open Database"}, "ground_state": {"method": "r²SCAN+rVV10", "program": "our DFT code", "energy_above_hull_meV_per_atom": 242, "magnetic_order": "none"}, "notes_on_the_results": {"notes": ["What a shell has below the lowest energy that is counted, as in the 2s bands of N, O and F, is left out, so its count can be short. That limit may run through a band here, so the marks and centres of N 2p may depend on it."]}, "run_times": {"this_property": ["Our DFT code, r²SCAN+rVV10 single point with density of states (68 atoms, 45 k-points, 275-point k-mesh for the density of states): 86 s on 16 vCPUs (AMD EPYC)."]}}